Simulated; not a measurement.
{"formula": "Ca2(OH)2BrCl", "space_group": "P3m1", "property": "effective masses", "method": {"name": "r²SCAN without spin–orbit coupling or phonons, as the bare bands' conductivity masses, averaged over each edge's carriers at 300 K", "program": "The DFT code and BoltzTraP2 26.3.1", "known_error": "In our tests against HSE06 with spin–orbit coupling, r²SCAN's mean masses were 8% off for the electrons of 12 semiconductors and 13% off for the holes of nine, which were mostly too light."}, "notes": ["A carrier's mass is the harmonic mean over directions.", "The distance to the next band is the least at one k-point, among the states within 0.1 eV of the edge.", "Values are capped at 50 mₑ. A heavier mass is only rough, and the interpolation's noise can make it far too light.", "The remaining notes are on the crystal's structure and ground state.", "The gap in r²SCAN is typically 20 to 30% too narrow, by our tests."], "structure": {"cell": {"a": 3.898, "c": 10.09}, "sites": [["Ca", "1a", 0, 0, 0], ["Ca", "1b", "1/3", "2/3", 0.4823], ["O", "1c", "2/3", "1/3", 0.4199], ["O", "1c", "2/3", "1/3", 0.9367], ["H", "1c", "2/3", "1/3", 0.3241], ["H", "1c", "2/3", "1/3", 0.8408], ["Br", "1a", 0, 0, 0.6789], ["Cl", "1b", "1/3", "2/3", 0.1781]], "relaxed_in": "r²SCAN", "starting_structure": "a calculated one from the Open Quantum Materials Database"}, "values": {"electron_mass_mₑ": 0.42, "electron_masses_by_direction_mₑ": {"in the ab plane": 0.43, "along c": 0.39}, "electron_density_of_states_mass_mₑ": 0.41, "effective_density_of_conduction_states_at_300_K_per_cm3": 6.6e+18, "conduction_bottom_at": "Γ", "distance_to_the_next_conduction_band_eV": 0.82, "hole_mass_mₑ": 2.1, "hole_masses_by_direction_mₑ": {"in the ab plane": 1.4, "along c": "over 50"}, "hole_density_of_states_mass_mₑ": 5.0, "effective_density_of_valence_states_at_300_K_per_cm3": 2.8e+20, "valence_top_at": "Γ", "distance_to_the_next_valence_band_eV": 0.0}, "ground_state": {"method": "r²SCAN", "program": "dft", "energy_above_hull_meV_per_atom": 1, "magnetic_order": "none"}, "notes_on_the_results": {"notes": ["Holes, whose edge lies at Γ: 1.40 mₑ in the ab plane and 900 along c, with a harmonic mean of 2.10. Their density-of-states mass, with all bands and valleys, is 4.95 mₑ. Two bands meet at the edge, to within 5 meV."]}, "run_times": {"this_property": ["r²SCAN single point with band energies, 3 runs (8 atoms, 72 k-points): from 7 s (bands at 54 k-points) to 10 s (bands at 99 k-points) on 4 vCPUs (AMD EPYC), summing to 26 s.", "r²SCAN single point with band energies, 2 runs (8 atoms, 72 k-points, bands at 320 k-points): 8 to 9 s each on 16 vCPUs (AMD EPYC).", "BoltzTraP2, band interpolation and Boltzmann transport (8 atoms, 3 bands, 227 irreducible k-points): 5 s on 4 vCPUs (AMD EPYC).", "Together these used 6.6 vCPU-minutes."]}}